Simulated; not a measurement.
{"formula": "AgCuGa2Se4", "space_group": "I-4", "property": "electric field gradients and quadrupole couplings", "method": {"name": "r²SCAN", "program": "dft", "known_error": "In our tests on 74 crystals, 83 quadrupole couplings of various elements lay typically 10% from the measured ones, and within 25% four times in five, though small ones can be far off."}, "notes": ["The gradients are for atoms at rest. Vzz is the tensor's principal value of largest size. A coupling is the size of eQVzz/h, for the isotope's tabulated quadrupole moment Q (Stone, IAEA, INDC(NDS)-0833, 2021). A site's number counts its element's sites in the structure's order.", "The remaining notes are on the crystal's structure and ground state.", "r²SCAN puts Cu's and Ag's filled d levels too high, so such a compound's gap is typically 0.6 to 1.1 eV too narrow, and can close."], "values": {"sites": {"Ag": {"Vzz_1e21_V_per_m2": 1.71, "asymmetry": 0.0}, "Cu": {"Vzz_1e21_V_per_m2": 1.86, "asymmetry": 0.0, "Vzz_axis": "along c", "isotope": "63Cu", "quadrupole_coupling_size_MHz": 9.89, "highest_NQR_line_MHz": 4.94}, "Ga1": {"Vzz_1e21_V_per_m2": -1.68, "asymmetry": 0.0, "isotope": "69Ga", "quadrupole_coupling_size_MHz": 6.94, "highest_NQR_line_MHz": 3.47}, "Ga2": {"Vzz_1e21_V_per_m2": 1.15, "asymmetry": 0.0, "isotope": "69Ga", "quadrupole_coupling_size_MHz": 4.76, "highest_NQR_line_MHz": 2.38}, "Se": {"Vzz_1e21_V_per_m2": -18.3, "asymmetry": 0.78}}}, "structure": {"cell": {"a": 5.785, "c": 11.144}, "sites": [["Ag", "2a", 0, 0, 0], ["Cu", "2c", 0, 0.5, 0.25], ["Ga", "2b", 0, 0, 0.5], ["Ga", "2d", 0, 0.5, 0.75], ["Se", "8g", 0.2352, 0.2361, 0.3682]], "relaxed_in": "r²SCAN", "starting_structure": "a calculated one from the Materials Project"}, "ground_state": {"method": "r²SCAN", "program": "dft", "energy_above_hull_meV_per_atom": 11, "magnetic_order": "none"}, "notes_on_the_results": {"notes": ["By Löwdin's projections, Cu's d orbitals hold 9.84 electrons, and dxy + dx²−y² − (dxz + dyz)/2 − dz² is 0.00, with z along the axis of Vzz. These counts move charge from anions to cations, so they compare only between sites with like neighbours, and to about 0.03 electron. A positive imbalance makes Vzz more positive, but uneven p orbitals, which aren't counted, often outweigh it."]}, "run_times": {"this_property": ["r²SCAN single point with electric field gradients (8 atoms, 200 k-points): 16 s on 4 vCPUs (AMD EPYC).", "r²SCAN single point (8 atoms, 200 k-points): 22 s on 4 vCPUs (AMD EPYC).", "Together these used 2.5 vCPU-minutes."]}}